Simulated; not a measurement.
{"step": "HCl* → Cl* + H*", "face": "NbSi₂(10-12)", "about": "Part of a network of reactions for the thermal atomic layer deposition of NbSi2 on itself. The slab was cut from the crystal at rev-vdW-DF2's lattice (a = 4.810, c = 6.607 Å), and is 7.6 Å thick, with its lowest 52% of atoms held and Si outermost. In rev-vdW-DF2 it had the lowest surface energy, by only 1 to 3%, of 24 endings of 6 low-index faces that aren't polar, each in its smallest cell, at chemical potentials midway between those of the film's equilibria with its two neighbouring solids. In rev-vdW-DF2's tests of this slab with Cl, CO and an adatom, a finer k-mesh than the energies' moved an energy of adsorption by up to 0.006 eV (0.5%), a wider cell (where the site was the same) by 0.01 eV (1.0%), and more held layers by 0.03 eV (2.5%), where the percentages are of those energies' mean size.", "method": "Plane-wave PAW DFT in our DFT code. rev-vdW-DF2 made the structures and vibrations, from starts that learned potentials proposed, and r²SCAN+rVV10, optB88-vdW and RPBE are single points on those structures. optB88-vdW is close kin to rev-vdW-DF2, so their agreement shows little, and RPBE has no dispersion, so it binds large fragments too weakly. A star marks what is adsorbed. Each fragment is alone in its cell on a clean face, where a film that grows is crowded and rough. Energies are electronic, with no zero-point energy unless they say so. The slab is Nb27Si60, with its lowest 45 atoms held, in a cell of 1.53 nm² by 22.5 Å, with a dipole correction. Its k-mesh is 2×2 shifted for structures and 3×3 shifted for energies, which are extrapolated from a Gaussian smearing of 0.2 eV. Each energy had a search for lower electronic states. rev-vdW-DF2's also tested for a magnet, and the other methods have spin only where it found one. Wavenumbers are with the slab held still, so by the reduced mass the stretch of a bond to one of its atoms is too low, by up to about half where that atom is much the lighter. Reactants and products are each at their lowest found, and apart, from runs that aren't among those timed here. Free molecules and solids were relaxed in rev-vdW-DF2 too, in cells and meshes of their own, and each method has one cutoff for them and the slab. Atoms count as bonded within 1.22 times the sum of their covalent radii plus 0.1 Å, and hollows of different stacking aren't told apart.", "search": "The learned potential PET-MAD began 18 scans and 40 guesses with the bonds half made, and refined the lowest, which it also tried at 24 other places. Another learned potential climbed from 32 copies of the lowest tops. DFT tried 4 of the lowest paths, and a lower one may exist. Moves between sites and conformers are taken to be faster than the step. One calculator jumped between all these structures, which is the likely cause of any warning on its trajectory's energy.", "known_errors": ["Against 15 barriers of small molecules on Ru, Rh, Ir and NiAl, derived from measurements (three are those of functionals that match molecular beams, one of them RPBE), the mean absolute error was 0.41 eV (46% of the mean size) in rev-vdW-DF2, 0.50 (55%) in r²SCAN+rVV10, 0.35 (39%) in optB88-vdW and 0.16 (18%) in RPBE. On average rev-vdW-DF2 put the 7 from the gas 0.56 eV (77%) too low, the 5 splittings on the surface 0.29 eV (31%) too low and the 3 recombinations 0.28 eV (22%) too high. In rev-vdW-DF2, 29 differences between them of over 0.2 eV (0.87 on average) were 58% off, and 86% had the right sign. So rev-vdW-DF2 missed our pass mark (0.2 eV and 25%, with differences under 50% off and 85% right in sign). RPBE met it. Trends between faces are barely tested. No measured case had a halogen, a precursor or a large ligand, or was on Mo or a silicide.", "A random 162 steps were searched again on PET-MAD alone, about three times as hard and from another seed. In rev-vdW-DF2 its top was over 0.1 eV lower (about 14% of a typical barrier) in 24, and that much higher in 11. Only 10 of the lower ones were converged saddles that lead to the products, and those were at most 0.5 eV lower.", "As a test of the program alone, VASP made r²SCAN+rVV10 single points on the same structures for 1099 steps of smaller fragments without spin. Its barriers differed from our DFT code's by a mean 0.004 eV (0.6% of their mean size), and by at most 0.03."], "outcome": "The top is a saddle that was converged on DFT's forces, with a negative curvature along its mode. DFT relaxations from its two sides gave the structures before and after it. Those could stop at 0.05 eV/Å, so either may be a shelf and no true minimum. The saddle's mode hardly changes the reacting Cl–H distance, so it's mainly another motion, such as a turn, a slide or an approach to the slab.", "top_above_the_reactants_eV": {"rev-vdW-DF2": 0.05, "r²SCAN+rVV10": 0.02, "optB88-vdW": 0.08, "RPBE": 0.12, "range": "0.10 eV, of values near zero (0.06 eV without RPBE)"}, "top_above_the_free_molecule_eV": {"rev-vdW-DF2": -0.18, "r²SCAN+rVV10": -0.21, "optB88-vdW": -0.19, "RPBE": 0.14, "range": "0.35 eV, 194% of their mean size (0.03 eV without RPBE)", "signs": "differ, but only by RPBE's"}, "reaction_energy_eV": {"rev-vdW-DF2": -1.67, "r²SCAN+rVV10": -1.86, "optB88-vdW": -1.62, "RPBE": -1.36, "range": "0.50 eV, 31% of their mean size (0.24 eV without RPBE)", "signs": "agree"}, "rates": {"about": "By transition-state theory, at kT/h over the highest in free energy of the top and the two sides, with no tunnelling, diffusion or count of equivalent paths. Where two fragments meet, a constant is per site, and is to be multiplied by both coverages. The adsorbate's atoms vibrate harmonically on a rigid slab, with imaginary modes and those under 50 cm⁻¹ raised to that, which understates the entropy of what is loosely bound.", "°C": [200, 300, 400], "forward": {"rev-vdW-DF2_zero_point_change_to_the_top_eV": -0.02, "rev-vdW-DF2_prefactor_over_the_top_at_300_°C_per_s": "5.6e+11", "log10_rate_constant_per_s": {"rev-vdW-DF2": [11.4, 11.4, 11.5], "r²SCAN+rVV10": [11.8, 11.7, 11.7], "optB88-vdW": [11.1, 11.2, 11.3], "RPBE": [10.7, 10.8, 11.0], "range": [1.1, 0.9, 0.7], "range_without_RPBE": [0.7, 0.5, 0.4]}}, "backward": {"rev-vdW-DF2_zero_point_change_to_the_top_eV": -0.03, "rev-vdW-DF2_prefactor_over_the_top_at_300_°C_per_s": "2.8e+13", "log10_rate_constant_per_s": {"rev-vdW-DF2": [-4.6, -1.4, 0.9], "r²SCAN+rVV10": [-6.3, -2.8, -0.3], "optB88-vdW": [-4.4, -1.2, 1.0], "RPBE": [-2.0, 0.8, 2.7], "range": [4.3, 3.6, 3.0], "range_without_RPBE": [1.9, 1.6, 1.3]}}, "from_the_gas": {"about": "Of an ideal gas that is trapped at every collision, and then either leaves or takes this step, on 15 sites a nm².", "collisions_per_site_and_s_at_10_Pa": [13000.0, 12000.0, 11000.0], "log10_chance_per_collision": {"rev-vdW-DF2": [-0.5, -0.7, -0.9], "r²SCAN+rVV10": [-0.4, -0.6, -0.7], "optB88-vdW": [-0.4, -0.6, -0.8], "RPBE": [-3.8, -3.4, -3.2], "range": [3.4, 2.8, 2.5], "range_without_RPBE": [0.1, 0.1, 0.2]}}}, "in_rev-vdW-DF2": {"apart": {"HCl*": "no bond to the slab", "Cl*": "Cl to 1 Nb and 1 Si", "H*": "H to 1 Nb and 1 Si"}, "along_the_path": {"before": {"eV_against_the_top_on_the_structures_mesh": -0.04, "parting_Cl1–H2_Å": 1.32, "bonded": "no bond to the slab"}, "top": {"eV_against_the_top_on_the_structures_mesh": 0.0, "parting_Cl1–H2_Å": 1.36, "bonded": "no bond to the slab"}, "after": {"eV_against_the_top_on_the_structures_mesh": -0.81, "parting_Cl1–H2_Å": 2.6, "bonded": "Cl to 1 Nb and 1 Si; H to 1 Nb and 1 Si"}}, "at_the_top": {"bonds_to_the_slab_Å": "none, and the nearest contact is 2.26 Å", "own_bonds_Å": {"Cl1–H2": 1.36}, "bader_charge_e": -0.13, "bader_charges_e": {"Cl1": -0.37, "H2": 0.24}, "work_function_eV": {"clean": 4.98, "with_it": 5.06}, "largest_move_of_a_slab_atom_Å": 0.09, "wavenumbers_cm-1": "17 38 79 403 468 1926", "structure_Å": "Cl1 0.00 0.00 2.50; H2 0.59 -0.90 1.67"}}, "notes": ["No barrier was sought between the gas and its adsorbed state."], "doubts": ["Some of these results are doubtful; see the notes after them."], "notes_on_the_results": {"doubts": ["On a rigid slab the saddle has no imaginary mode, so its lowest one is left out of the rates."]}, "run_times": ["a search for a fragment's poses with the learned potential PET-MAD (89 atoms): 146 s on 16 vCPUs (AMD EPYC).", "a search for a step's saddles with the learned potential PET-MAD (89 atoms): 1,091 s on 16 vCPUs (AMD EPYC).", "rev-vdW-DF2 search for a saddle and its ends in our DFT code, with the learned potential PET-MAD choosing the steps, 2 runs (89 atoms): 521 to 1,260 s each on 16 vCPUs (AMD EPYC).", "rev-vdW-DF2 relaxation of a slab in our DFT code (87 atoms): 33 s on 16 vCPUs (AMD EPYC).", "rev-vdW-DF2 single point on a slab in our DFT code, with a search for lower electronic states, 3 runs (87 to 89 atoms): 16 to 282 s each on 16 vCPUs (AMD EPYC).", "r²SCAN+rVV10 single point on a slab in our DFT code, with a search for lower electronic states, 2 runs (87 to 89 atoms): 126 to 141 s each on 16 vCPUs (AMD EPYC).", "optB88-vdW single point on a slab in our DFT code, with a search for lower electronic states, 2 runs (87 to 89 atoms): 36 to 59 s each on 16 vCPUs (AMD EPYC).", "RPBE single point on a slab in our DFT code, with a search for lower electronic states, 2 runs (87 to 89 atoms): 31 to 42 s each on 16 vCPUs (AMD EPYC).", "searches for saddles and their ends with a learned potential, and not DFT (89 atoms): 29 s on one shared H100.", "rev-vdW-DF2 force constants of an adsorbate by finite differences in our DFT code (89 atoms): 190 s on 16 vCPUs (AMD EPYC)."]}